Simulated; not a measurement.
{"formula": "CuMnAsO6", "space_group": "P-31c", "property": "Bader charges", "method": {"name": "r²SCAN+U (U = 3 eV on Cu and 1.7 eV on Mn), with Bader's analysis of the density", "program": "our DFT code", "known_error": "In our tests on over 100 crystals, our DFT code's and VASP's mean charges of an element differed by 0.01 e in the median, and by about 0.3 e at most, in perchlorates, where our DFT code's match a calculation with all the electrons."}, "notes": ["A Bader charge is not an oxidation state: in a salt it's usually smaller, and in an alloy it also counts how the atoms share the space.", "Our own script averages the atoms' charges, and gives any maximum of the density on a bond between two like atoms of a non-metal or metalloid to those atoms.", "Electrons between the atoms, as in an electride, count as an atom's unless the density has a maximum there.", "The remaining notes are on the crystal's structure and ground state.", "r²SCAN+U can choose the wrong magnetic order, or give one to a crystal that really has none."], "caution": "The crystal's structure or ground state is in some doubt; see the notes after the results.", "structure": {"cell": {"a": 4.797, "c": 8.563}, "sites": [["Cu", "2b", 0, 0, 0], ["Mn", "2c", "1/3", "2/3", 0.25], ["As", "2d", "2/3", "1/3", 0.25], ["O", "12i", 0.0079, 0.3601, 0.6316]], "relaxed_in": "r²SCAN+U (U = 3 eV on Cu and 1.7 eV on Mn)", "starting_structure": "a calculated one from the Alexandria database"}, "values": {"mean_charges_e": {"Cu": 1.49, "Mn": 2.03, "As": 2.89, "O": -1.07}, "mean_basin_volumes_Å3": {"Cu": 8.3, "Mn": 6.4, "As": 5.7, "O": 10.8}}, "ground_state": {"method": "r²SCAN+U", "program": "our DFT code", "energy_above_hull_meV_per_atom": 112, "magnetic_order": "ferrimagnetic"}, "notes_on_the_results": {"notes": ["The remaining notes are on the crystal's structure and ground state.", "The Cu and Mn ions lie on a symmetry axis and, by a rough count from the net moment, may have their d level partly filled, and no run started from a Jahn–Teller distortion that alternates from ion to ion. So r²SCAN+U could have missed a gap that needs such a distortion, or an order of the orbitals or charges.", "The crystal comes out as a metal with its U, which suits insulators: a U favours moments, and an order of charges or orbitals that would open a gap can be missed."]}, "run_times": {"this_property": ["Our DFT code, r²SCAN+U single point with Bader charges (18 atoms, 600 k-points, spin-polarised): 39 s on 16 vCPUs (AMD EPYC)."]}}